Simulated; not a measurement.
{"formula": "ZrPd2Si2", "space_group": "Cmc2_1", "property": "orbital make-up of the electronic states", "method": {"name": "r²SCAN, with Löwdin's projections of the states", "program": "our DFT code", "known_error": "In our tests on 61 crystals, our DFT code and VASP agreed within 0.05 eV on a centre and 1 point on a share nine times in ten, but another choice of orbitals often changes a share by 10 to 60% of itself, and typically moves a centre by 0.1 eV, or by 0.3 for an early metal's d and 0.7 for a metal's p."}, "notes": ["Our DFT code projects the states on free atoms' orbitals, made orthogonal by Löwdin's method, and our own script averages over energy, so counts and shares are approximate.", "A shell's centre is the mean energy of the middle 80% of its filled states, over all its element's atoms, and its marks are the means around their 10% and 90% points. Its count includes its share of the bonds, so a formally empty shell has one too.", "Energies are from the Fermi level, and states are counted down to −12 eV, or −17 for Zr 4d and Si 3p. A shell may have gaps between its marks, so its centre is a mean and needn't be a level. Weight in a distant band can pull a mark far out, and the centre too.", "Densities of states are of both spins, and are converged to about 5%, except beside narrow peaks and in dips. Those at the Fermi level are averaged over about 0.1 eV, so beside a steep edge they take in its tail.", "The rest of the states lies in shells that aren't named, such as most elements' outer s, or in no orbital, as between the atoms. Most metals' empty p shells aren't projected on, so their neighbours' counts and shares take in part of that weight."], "caution": "The crystal's structure or ground state is in some doubt; see the notes after the results.", "values": {"filled_shells": {"Zr 4d": {"electrons_per_atom": 3.1, "centre_eV": -2.34, "lower_mark_eV": -6.6, "upper_mark_eV": -0.4}, "Pd 4d": {"electrons_per_atom": 9.2, "centre_eV": -4.32, "lower_mark_eV": -6.3, "upper_mark_eV": -2.1}, "Si 3p": {"electrons_per_atom": 2.9, "centre_eV": -4.12, "lower_mark_eV": -7.3, "upper_mark_eV": -1.0}}, "states_at_the_fermi_level_per_eV_per_atom": 0.36, "mean_states_per_eV_per_atom_in_ranges_from_the_fermi_level": {"−1.5 to 0 eV": 0.48, "−0.3 to 0 eV": 0.36, "0 to 0.3 eV": 0.36, "0 to 1.5 eV": 0.34}, "shares_at_the_fermi_level_percent": {"Zr 4d": 45, "Pd 4d": 24, "Si 3p": 24, "the rest": 7}, "states_at_the_fermi_level_per_eV_per_atom_of_its_element": {"Zr 4d": 0.82, "Pd 4d": 0.22, "Si 3p": 0.22}}, "structure": {"cell": {"a": 3.839, "b": 11.235, "c": 7.341}, "sites": [["Zr", "4a", 0, 0.0901, 0], ["Pd", "4a", 0, 0.1843, 0.3849], ["Pd", "4a", 0, 0.3824, 0.1467], ["Si", "4a", 0, 0.2492, 0.6939], ["Si", "4a", 0, 0.4466, 0.8219]], "relaxed_in": "r²SCAN", "starting_structure": "a calculated one from the Alexandria database"}, "ground_state": {"method": "r²SCAN", "program": "our DFT code", "energy_above_hull_meV_per_atom": 23, "magnetic_order": "none"}, "notes_on_the_results": {"notes": ["Within 1.5 eV of the Fermi level the density of states, per eV and atom and averaged over about 0.1 eV, is highest (0.65) at −1.00 eV. Within 1.5 eV of the Fermi level it is lowest (0.14) at +1.10 eV.", "The remaining notes are on the crystal's structure and ground state.", "Another structure of this formula, one built by analogy with a form of ZrNi₂Si₂, in space group I4/mmm, lies 8 meV per atom below the crystal."]}, "run_times": {"this_property": ["Our DFT code, r²SCAN single point with density of states (10 atoms, 500 k-points, 2,916-point k-mesh for the density of states): 40 s on 16 vCPUs (AMD EPYC)."]}}